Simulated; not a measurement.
{"formula": "NbV3W4", "space_group": "P4/mmm", "property": "optical response and colour of a metal", "method": {"name": "r²SCAN", "program": "dft", "known_error": "In our tests on 21 metals, its reflectance near 633 nm missed the measured one by 4 percentage points in the median, but by 19 to 28 in copper, TiN and AuAl₂, and in an earlier test by 38 in VN."}, "notes": ["The spectrum is that of independent particles, without local fields or spin–orbit coupling. The free electrons' damping isn't calculated, but taken as 0.1 eV. The transitions between bands are smeared by 0.1 eV, and their lifetimes, which would smooth peaks and dips, are left out.", "A reflectance is a flat surface's at normal incidence, and the colour is that of its mirror reflection in daylight. They and ε are means over polarisations. The film is free-standing and has that mean ε, and the sunlight is AM1.5G. The sphere is far smaller than the wavelength, and a value for a range is a mean over photon energy.", "The lowest plasmon is taken as the first energy at which ε₁ rises through zero with an ε₂ under 2, or under 5 if that zero is sharp. The strongest peak of energy loss can lie far higher. Over 8 eV ε₁ often grazes zero, so the plasmon can be many eV wide, and another zero could have counted. Its energy hasn't been tested against measurement."], "structure": {"cell": {"a": 4.394, "c": 6.227}, "sites": [["Nb", "1a", 0, 0, 0], ["V", "1b", 0, 0, 0.5], ["V", "1c", 0.5, 0.5, 0], ["V", "1d", 0.5, 0.5, 0.5], ["W", "4i", 0, 0.5, 0.2559]], "relaxed_in": "r²SCAN", "starting_structure": "a calculated one from the Alexandria database"}, "values": {"unscreened_plasma_energy_of_free_electrons_eV": 7.4, "polarisation_of_plasmon_and_onset": "none, as they are those of the mean ε", "lowest_plasmon_eV": 15.33, "interband_onset_eV": null, "reflectance_percent": {"450 nm": 57, "550 nm": 56, "633 nm": 58, "650 nm": 58}, "permittivity_at_633_nm": {"ε1": -0.75, "ε2": 25}, "interband_ε2": {"0.5 eV": 46, "0.75 eV": 31, "1 eV": 26, "1.25 eV": 25, "1.5 eV": 25, "2 eV": 24, "3 eV": 20, "5 eV": 23}, "plasmonic_quality_−ε1/ε2_at_633_nm": 0.03, "colour_CIELAB": {"L*": 80, "a*": 0, "b*": 1, "C*": 1}, "sunlight_absorbed_by_an_opaque_piece_percent": 34, "daylight_through_a_10_nm_film_percent": 18, "width_of_hyperbolic_range_eV": 0.0, "absorption_of_a_small_sphere_in_water_um2_per_um3": {"400 to 700 nm": 11, "700 to 1350 nm": 4.5}, "mean_interband_ε2_from_800_to_2500_nm": 29}, "ground_state": {"method": "r²SCAN", "program": "dft", "energy_above_hull_meV_per_atom": 56, "magnetic_order": "none"}, "notes_on_the_results": {"notes": ["The mean ε₁ first rises through zero at 2.09 eV, but with an ε₂ of 25 that is too damped to count as a plasmon. The lowest zero that is sharp, or has little loss, is the plasmon at 15.33 eV.", "Up to 8 eV, the mean ε₂ of the transitions between bands has a local peak of 25 at 4.8 eV. It is already over 1 at 0.3 eV, the lowest energy that is looked at, so no onset is given. A clear window, in which it stays under 1 just above the plasmon, is looked for only where the plasmon lies under 5 eV.", "Between 0.5 and 5 eV, a small sphere of it in water absorbs with its most prominent peak at 4.16 eV, where its cross-section for each volume is 24 μm² per μm³ and ε is 1.4 + 16i. The sphere's plasmon needs ε₁ near −3.5 and a small ε₂.", "From 3.00 eV to 3.38 eV, ε₁ is negative for one polarisation and positive for another, and that is the widest of several such stretches. But to count as hyperbolic it has to be larger in size than ε₂ in both, and no such range is 0.05 eV wide. Within that stretch it comes nearest at 3.31 eV, where ε is −0.39 + 19i across c and 0.43 + 20i along c."]}, "run_times": {"this_property": ["r²SCAN single point with independent-particle optics (8 atoms, 490 k-points, 245-point k-mesh for the optics, 134 bands, k·p interpolation between the k-points): 56 s on 4 vCPUs (AMD EPYC)."]}}